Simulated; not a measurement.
{"formula": "Hf4Ti3", "space_group": "P6_3/m", "property": "plasma frequency and Fermi velocity", "method": {"name": "r²SCAN", "program": "The DFT code and BoltzTraP2 26.3.1", "known_error": "In our tests on 28 metals, its plasma frequencies missed the measured ones by 13% in the median and were mostly too high, most of all in the magnets Fe and FeSn, at 1.7 and 2.6 times the measured."}, "notes": ["BoltzTraP2 interpolated the bands from 210 irreducible k-points. The sums over the Fermi surface are at 300 K, without spin–orbit coupling. The plasma frequency is Drude's, unscreened. All electrons are taken to have one mean free path λ, which isn't calculated. Correlations that make electrons heavier are left out."], "values": {"plasma_frequency_eV": 2.69, "rms_fermi_velocity_1e5_m_per_s": 2.64, "resistivity_times_mean_free_path_1e-16_ohm_m2": 19.5, "lowest_plasma_frequency_eV": 2.44, "highest_plasma_frequency_eV": 3.13, "resistivity_times_mean_free_path_along_best_axis_1e-16_ohm_m2": 14.5, "resistivity_times_mean_free_path_along_worst_axis_1e-16_ohm_m2": 23.5}, "structure": {"cell": {"a": 8.196, "c": 4.861}, "sites": [["Hf", "2c", "1/3", "2/3", 0.25], ["Hf", "6h", 0.4611, 0.0927, 0.25], ["Ti", "6h", 0.0405, 0.8172, 0.25]], "relaxed_in": "r²SCAN", "starting_structure": "a calculated one from the Alexandria database"}, "ground_state": {"method": "r²SCAN", "program": "dft", "energy_above_hull_meV_per_atom": 49, "magnetic_order": "none"}, "notes_on_the_results": {"notes": ["The plasma frequency is 2.44 eV in the ab plane and 3.13 along c, with a root mean square of 2.69. On their own k-mesh, these sums have 0.80 states per eV and atom at the Fermi level.", "The resistivity times λ is 23.5 × 10⁻¹⁶ Ω m² in the ab plane and 14.5 along c, with a harmonic mean of 19.5."]}, "run_times": {"this_property": ["r²SCAN single point with band energies, 5 runs (14 atoms, 200 k-points): from 18 s (bands at 48 k-points) to 72 s (bands at 320 k-points) on 16 vCPUs (Intel Xeon), summing to 3.5 min.", "BoltzTraP2, band interpolation and Boltzmann transport, 3 runs (14 atoms): from 3 s (16 bands, 48 irreducible k-points) to 3 s (15 bands, 210 irreducible k-points) on 4 vCPUs (AMD EPYC), summing to 9 s.", "Together these used 57 vCPU-minutes."]}}